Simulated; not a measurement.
{"formula": "Eu2ZnGe2OS6", "space_group": "P-42_1m", "property": "the gap in a hybrid made for molecules, with unscreened exchange at long range", "method": {"name": "a long-range corrected hybrid, starting from the crystal as relaxed in r²SCAN", "program": "our DFT code", "settings": {"hybrid": "CAM-B3LYP"}, "run_in": "CAM-B3LYP", "as_run": ["Our DFT code calculated the crystal as relaxed in r²SCAN, with no atom moved and in its magnetic order, in CAM-B3LYP, which has 19% exact exchange at short range and 65% at long range, with parameters fitted to molecules."], "in_general": "CAM-B3LYP (Yanai et al., 2004) and LC-ωPBE (Vydrov and Scuseria, 2006) lack a crystal's screening. Spin–orbit coupling and zero-point motion are left out. Allowing for those, in our tests CAM-B3LYP's gaps were 1 to 3 eV too wide in semiconductors and main-group oxides, and LC-ωPBE's 4 to 5, reaching 5 and 7 with partly filled d shells. CAM-B3LYP was within about 1 eV in alkali halides and alkaline-earth fluorides. Our DFT code gives the levels and the moments. Our own scripts find the band edges, taking levels between the k-mesh's points from a like hybrid of shorter range.", "caveats": ["With divalent europium a hybrid's gap can depend on the code. In HSE06, on the same structures of 18 such crystals, VASP's gap was 6 to about 75% narrower than that of our DFT code, with a median of 13%. The difference was mostly about 0.2 eV, so it matters most in narrow gaps. Our DFT code is probably nearer to HSE06's own result, since its all-electron and PAW gaps agreed within 3% in three such crystals, though no independent code has confirmed that."]}, "notes": ["Our DFT code calculated the crystal as relaxed in r²SCAN, with no atom moved and in its magnetic order, in CAM-B3LYP, which has 19% exact exchange at short range and 65% at long range, with parameters fitted to molecules."], "values": {"band_gap_by_CAM-B3LYP_in_eV": 4.92}, "structure": {"cell": {"a": 9.369, "c": 6.147}, "sites": [["Eu", "4e", 0.8429, 0.6571, 0.0008], ["Ge", "4e", 0.8726, 0.3726, 0.5791], ["Zn", "2b", 0.5, 0.5, 0.5], ["S", "8f", 0.6742, 0.4371, 0.7492], ["S", "4e", 0.8657, 0.3657, 0.2279], ["O", "2c", 0, 0.5, 0.7006]], "relaxed_in": "r²SCAN", "starting_structure": "a measured one from the Crystallography Open Database"}, "notes_on_the_results": {"notes": ["Band gap (CAM-B3LYP): 4.92 eV, indirect, from a point near k = (0.31, 0.31, 0) to Γ. At their nearest, the two edges' k-points lie 0.29 Å⁻¹ apart. Both edges belong to the majority spin. The least direct gap within one spin is 4.98 eV, at Γ. r²SCAN's own gap is 0.15 eV, from Z to Γ, and its least direct gap within one spin is 0.17 eV. Here k is in the reciprocal axes of the conventional cell. With divalent europium this gap depends on the code: VASP's is usually narrower than our DFT code's.", "Moments in CAM-B3LYP: Eu 6.86 (6.81 before) μB, with a net moment of 14.00 μB per formula unit."]}, "run_times": {"this_calculation": ["Our DFT code, CAM-B3LYP single point (24 atoms, 16 k-points, spin-polarised): 12 min on 16 vCPUs (Intel Xeon).", "Our DFT code, double-range-separated hybrid single point with band energies (24 atoms, 16 k-points, bands at 2 k-points, spin-polarised): 9.9 min on 16 vCPUs (Intel Xeon).", "Together these used 5.7 vCPU-hours."]}}